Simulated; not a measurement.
{"formula": "In2Ga8Al", "space_group": "P4/mmm", "property": "optical response and colour of a metal", "method": {"name": "r²SCAN", "program": "dft", "known_error": "In our tests on 21 metals, its reflectance near 633 nm missed the measured one by 4 percentage points in the median, but by 19 to 28 in copper, TiN and AuAl₂, and in an earlier test by 38 in VN."}, "notes": ["The spectrum is that of independent particles, without local fields or spin–orbit coupling. The free electrons' damping isn't calculated, but taken as 0.1 eV. The transitions between bands are smeared by 0.1 eV, and their lifetimes, which would smooth peaks and dips, are left out.", "A reflectance is a flat surface's at normal incidence, and the colour is that of its mirror reflection in daylight. They and ε are means over polarisations. The film is free-standing and has that mean ε, and the sunlight is AM1.5G. The sphere is far smaller than the wavelength, and a value for a range is a mean over photon energy. The dip is the lowest clear local minimum from 390 to 750 nm, and its place is only rough.", "The lowest plasmon is taken as the first energy at which ε₁ rises through zero with an ε₂ under 2, or under 5 if that zero is sharp. The strongest peak of energy loss can lie far higher. Over 8 eV ε₁ often grazes zero, so the plasmon can be many eV wide, and another zero could have counted. Its energy hasn't been tested against measurement."], "caution": "The crystal's structure or ground state is in some doubt; see the notes after the results.", "values": {"unscreened_plasma_energy_of_free_electrons_eV": 7.92, "least_unscreened_plasma_energy_over_polarisations_eV": 6.8, "polarisation_of_plasmon_and_onset": "across c", "lowest_plasmon_eV": 13.11, "interband_onset_eV": null, "reflectance_percent": {"450 nm": 86, "550 nm": 84, "633 nm": 82, "650 nm": 83}, "permittivity_at_633_nm": {"ε1": -34, "ε2": 27}, "dip_in_reflectance": {"wavelength_nm": 620, "reflectance_percent": 82}, "interband_ε2": {"0.5 eV": 189, "0.75 eV": 136, "1 eV": 71, "1.25 eV": 49, "1.5 eV": 41, "2 eV": 27, "3 eV": 7.8, "5 eV": 2.0}, "plasmonic_quality_−ε1/ε2_at_633_nm": 1.3, "colour_CIELAB": {"L*": 93, "a*": 0, "b*": -2, "C*": 2}, "sunlight_absorbed_by_an_opaque_piece_percent": 14, "daylight_through_a_10_nm_film_percent": 11, "width_of_hyperbolic_range_eV": 0.0, "absorption_of_a_small_sphere_in_water_um2_per_um3": {"400 to 700 nm": 4.7, "700 to 1350 nm": 1.2}, "mean_interband_ε2_from_800_to_2500_nm": 90}, "structure": {"cell": {"a": 3.899, "c": 14.67}, "sites": [["In", "2g", 0, 0, 0.3384], ["Ga", "2e", 0, 0.5, 0.5], ["Ga", "2h", 0.5, 0.5, 0.2574], ["Ga", "4i", 0, 0.5, 0.1254], ["Al", "1a", 0, 0, 0]], "relaxed_in": "r²SCAN", "starting_structure": "a calculated one from the Alexandria database"}, "ground_state": {"method": "r²SCAN", "program": "dft", "energy_above_hull_meV_per_atom": 106, "magnetic_order": "none"}, "notes_on_the_results": {"notes": ["The free electrons' plasma energy is 7.92 eV (8.4 across c and 6.8 along c). The plasmon is given for light polarised across c, where the crystal conducts best. With the transitions between bands, the lowest plasmon lies at 13.11 eV, where that polarisation's ε₁ rises through zero and ε₂, with the free electrons' part, is 0.10.", "For light polarised across c, the ε₂ of the transitions between bands is already over 1 at 0.3 eV, the lowest energy that is looked at, so no onset is given. A clear window, in which it stays under 1 just above the plasmon, is looked for only where the plasmon lies under 5 eV.", "At 633 nm, depending on the polarisation, it reflects 80% across c and 85% along c, a contrast of 4 points by the unrounded values.", "The absorption of a small sphere of it in water has no strong, clear peak between 0.5 and 5 eV, but rises to 64 μm² per μm³ by 5 eV. The sphere's plasmon needs ε₁ near −3.5 and a small ε₂.", "The remaining notes are on the crystal's structure and ground state.", "The crystal's relaxation moved far from the starting structure."]}, "run_times": {"this_property": ["r²SCAN single point with independent-particle optics (11 atoms, 256 k-points, 128-point k-mesh for the optics, 137 bands, k·p interpolation between the k-points): 3.2 min on 4 vCPUs (Intel Xeon)."]}}